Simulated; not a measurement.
{"formula": "Pd4Bi", "space_group": "Imma", "property": "orbital make-up of the electronic states", "method": {"name": "r²SCAN, with Löwdin's projections of the states", "program": "our DFT code", "known_error": "In our tests on 61 crystals, our DFT code and VASP agreed within 0.05 eV on a centre and 1 point on a share nine times in ten, but another choice of orbitals often changes a share by 10 to 60% of itself, and typically moves a centre by 0.1 eV, or by 0.3 for an early metal's d and 0.7 for a metal's p."}, "notes": ["Our DFT code projects the states on free atoms' orbitals, made orthogonal by Löwdin's method, and our own script averages over energy, so counts and shares are approximate.", "A shell's centre is the mean energy of the middle 80% of its filled states, over all its element's atoms, and its marks are the means around their 10% and 90% points. Its count includes its share of the bonds, so a formally empty shell has one too.", "Energies are from the Fermi level, and states are counted down to −12 eV, or −17 for Bi 6s and Bi 6p. A shell may have gaps between its marks, so its centre is a mean and needn't be a level. Weight in a distant band can pull a mark far out, and the centre too.", "Densities of states are of both spins, and are converged to about 5%, except beside narrow peaks and in dips. Those at the Fermi level are averaged over about 0.1 eV, so beside a steep edge they take in its tail.", "The rest of the states lies in shells that aren't named, such as most elements' outer s, or in no orbital, as between the atoms. Most metals' empty p shells aren't projected on, so their neighbours' counts and shares take in part of that weight.", "These states are calculated without spin–orbit coupling, which would split Bi 6p."], "structure": {"cell": {"a": 4.271, "b": 5.616, "c": 14.195}, "sites": [["Pd", "4a", 0, 0, 0], ["Pd", "4e", 0, 0.25, 0.3999], ["Pd", "8h", 0, 0.0089, 0.1936], ["Bi", "4e", 0, 0.25, 0.6095]], "relaxed_in": "r²SCAN", "starting_structure": "a calculated one from the Alexandria database"}, "values": {"filled_shells": {"Pd 4d": {"electrons_per_atom": 9.4, "centre_eV": -2.59, "lower_mark_eV": -4.5, "upper_mark_eV": -0.9}, "Bi 6s": {"electrons_per_atom": 1.7, "centre_eV": -11.28, "lower_mark_eV": -12.4, "upper_mark_eV": -2.8}, "Bi 6p": {"electrons_per_atom": 2.9, "centre_eV": -4.45, "lower_mark_eV": -5.9, "upper_mark_eV": -1.3}}, "states_at_the_fermi_level_per_eV_per_atom": 0.82, "mean_states_per_eV_per_atom_in_ranges_from_the_fermi_level": {"−1.5 to 0 eV": 1.28, "−0.3 to 0 eV": 0.75, "0 to 0.3 eV": 0.56, "0 to 1.5 eV": 0.42}, "shares_at_the_fermi_level_percent": {"Pd 4d": 69, "Bi 6p": 17, "Bi 6s": 3, "the rest": 11}, "states_at_the_fermi_level_per_eV_per_atom_of_its_element": {"Pd 4d": 0.71, "Bi 6s": 0.13, "Bi 6p": 0.68}}, "ground_state": {"method": "r²SCAN", "program": "our DFT code", "energy_above_hull_meV_per_atom": 84, "magnetic_order": "none"}, "notes_on_the_results": {"notes": ["Within 1.5 eV of the Fermi level the density of states, per eV and atom and averaged over about 0.1 eV, is highest (2.29) at the lower end of that range. Within 1.5 eV of the Fermi level it is lowest (0.26) at the upper end of that range.", "The remaining notes are on the crystal's structure and ground state.", "Another structure of this formula, one from our own calculations in space group I4/m, lies 81 meV per atom below the crystal."]}, "run_times": {"this_property": ["Our DFT code, r²SCAN single point with density of states (10 atoms, 9×9×9 k-mesh, 16×16×16 k-mesh for the density of states): 60 s on 16 vCPUs (Intel Xeon)."]}}